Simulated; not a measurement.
{"formula": "Zn2BeO3", "space_group": "Imm2", "property": "point defect", "of": {"defect": "Li on Zn's site"}, "method": {"name": "r²SCAN supercell at one k-point, searched from several starting structures in PBEsol, corrected for its size, and set against HSE06's band edges", "program": "VASP 6.6.1, with our DFT code for the band edges and the permittivity, and pydefect 0.10.1 for the correction", "known_error": "Twenty-four acceptors' levels were 0.26 eV from measured ones on average, and mostly too deep, and localised holes were up to 0.8 eV too deep; formation energies were 0.5 eV off for Schottky and Frenkel pairs, nearly all in halides, and a like calculation of neutral oxygen vacancies was 0.8 eV off."}, "notes": ["Charges from +1 to −1 were calculated, in a supercell of 96 atoms whose images lie 10.6 Å apart. There, at one mean-value k-point, away from Γ, VASP relaxed nine defect structures with PBEsol, and then, with r²SCAN, the best at each charge that the defect held. A relaxation stops, often at its first step in the second functional, once it is predicted to gain under 4 meV more in the first or 8 meV in the second, and that gain is counted. One that runs out of steps may have up to 50 meV left. The size correction (after Kumagai and Oba) uses a static permittivity of 8.0 to 10.5 by axis.", "The remaining notes are on the crystal's structure and ground state.", "The gap of an oxide of Zn, Cd, In or tetravalent Sn in r²SCAN is often half the real one."], "caution": "Some of these results are doubtful; see the notes after them.", "values": {"host_band_gap_eV": 3.57, "stable_charges": [0, -1], "further_charges_may_be_stable": true, "transition_levels": [{"charges": "0/-1", "above_valence_band_eV": 0.77, "below_conduction_band_eV": 2.81, "kind": "hole localised at the defect"}], "formation_energy_with_fermi_level_at_valence_band_top_eV": {"+1": 2.03, "0": 1.25, "-1": 2.02}, "formation_energy_with_fermi_level_in_mid_gap_eV": 0.23, "growth_for_these_energies": {"favours_the_defect": "most", "chemical_potentials_from_elements_at_0_K_eV": {"Li": -2.47, "Zn": -2.17}, "in_equilibrium_with": ["the phases into which the crystal would decompose, in its place", "O₂ gas at 1000 K and 1 bar", "solid ZnO from the Materials Project", "solid Li₁₀Zn₄O₉ from the Materials Project"]}, "unpaired_electrons": {"0": 1, "-1": 0}, "capture_of_a_carrier": {"charge_before": 0, "captures": "electron", "zero_phonon_line_eV": 2.8, "relaxation_energy_eV": 1.04, "mean_phonon_energy_meV": 72, "huang_rhys_factor": 14.5, "classical_barrier_to_nonradiative_capture_eV": 0.75, "emission_peak_if_radiative_eV": 1.76, "emission_width_at_300_K_eV": 0.69}}, "structure": {"cell": {"a": 2.985, "b": 9.104, "c": 4.371}, "sites": [["Zn", "4d", 0, 0.3382, 0], ["Be", "2a", 0, 0, 0.0028], ["O", "2b", 0, 0.5, 0.298], ["O", "4d", 0, 0.1483, 0.2114]], "relaxed_in": "r²SCAN", "starting_structure": "a calculated one from the Alexandria database"}, "ground_state": {"method": "r²SCAN", "program": "our DFT code", "energy_above_hull_meV_per_atom": 64, "magnetic_order": "none"}, "notes_on_the_results": {"notes": ["Aligned by the mean electrostatic potential, HSE06's valence-band top lies 0.93 eV below r²SCAN's, and its conduction-band bottom 0.32 eV above r²SCAN's, whose gap is 2.33 eV with the supercell's settings. Unless it is said below, a deep level stays put while those edges move, so its depth changes by that edge's shift.", "At the level (0/−1) the hole is localised on a single O (one with 2 Be, 1 Li and 1 Zn neighbours). Its energy is taken from the orbital that it empties, in the distorted cell with that orbital filled, since r²SCAN would spread it out, and moves with the valence-band top from r²SCAN to HSE06. It isn't known whether the defect can turn positive, since no starting structure put a second hole into the first one's distortion.", "At a charge of −1, it has 4 O at 1.92 to 1.99 Å, where Zn had 4 O at 1.96 Å. At a charge of 0 the defect has the localised hole. 68% of its orbital is on one O. The O's 2 bonds to Be, of 1.68 Å, lengthen by 0.14 Å, its bond to Zn, of 1.92 Å, lengthens by 0.04 Å, and its bond to Li, of 1.99 Å, lengthens by 0.35 Å.", "At a charge of +1 it or the atoms near it can rearrange, but the best such structure that was found misses being stable by 0.78 eV where it comes nearest: it has 4 O at 1.86 to 2.07 Å, where Zn had 4 O at 1.96 Å, and two O have formed a bond of 1.55 Å.", "These energies put the crystal 64 meV per atom above its competing phases of other formulas, so it is taken as level with them, which narrows the chemical potentials' range or fixes them.", "At a charge of 0 the defect can capture an electron from the conduction-band bottom, which frees 2.80 eV. The atoms then move, by 1.6 amu^½ Å in mass-weighted distance, and give 1.04 eV to phonons, so the emission peaks at 1.76 eV. Of that relaxation, 0.29 eV is the correction for the cell's size, mostly for the ions' polarisation beyond it. The motion and its forces are only those within the cell. By the forces that set off that motion, the phonons' mean energy is 72 meV, and so the Huang–Rhys factor is 14. That makes the band 0.64 eV wide at half its height in the cold, and 0.69 eV at 300 K. The two states' parabolas cross 0.75 eV up, which is the classical barrier to capture without light. Any error in HSE06's gap passes into these energies. Stiff modes rule the phonons' mean energy, so the Huang–Rhys factor is a lower bound. In our tests in GaN, this method's emission peaks were 0.15 to 0.9 eV too low.", "O₂ is taken as no richer than at 1000 K and 1 bar, and all else is at 0 K. With the Fermi level less than 1.55 eV below the conduction-band bottom its energy is below zero, so it would form until it had pushed the Fermi level back. No growth is in equilibrium with so unstable a crystal. Its own atoms' chemical potentials are on average 0.06 eV higher than those that are used, and one element's may be many times that, which would shift the formation energies, but not the levels.", "Only the nearest neighbours are listed, so longer bonds may be left out. HSE06 often makes so wide a gap too narrow, by a few tenths of an eV or, in the widest, by over 2 eV, so levels may lie further from one edge or both than is given, and one just inside the true gap may be missed. The edges' error also passes into the formation energies of charged states, and of those with a shallow or localised carrier."]}, "run_times": {"this_property": ["Our DFT code, r²SCAN single point (6 atoms, 144 k-points): 5 s on 4 vCPUs (Intel Xeon 6975P-C).", "Our DFT code, HSE06 single point (6 atoms, 144 k-points): 10 s on 16 vCPUs (AMD EPYC).", "Our DFT code, r²SCAN single point with band energies (6 atoms, 384 k-points, bands at 4 k-points): 4 s on 4 vCPUs (AMD EPYC).", "Our DFT code, r²SCAN DFPT Γ-point phonons, permittivity and Born charges with their ground state (6 atoms, 243 k-points, further k-points of its own for the field's response): 36 s on 4 vCPUs (Intel Xeon 6975P-C).", "pydefect, finite-size charge corrections, 15 runs: 2 to 4 s each on 4 vCPUs (AMD EPYC), summing to 45 s.", "Its runs, timed or not, include those on the perfect crystal, and any on an element, but not those behind its hull of competing phases."]}}